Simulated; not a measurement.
{"formula": "BaZnSnF6", "space_group": "P3", "property": "band gap under pressure", "method": {"name": "r²SCAN, from cells of slightly less and more volume with the shape and atoms relaxed, at 0 K", "program": "dft", "known_error": "In our tests of r²SCAN on nine mostly stiff crystals without moments, the gap's dE/d ln V was on average 1.0 eV from the measured one and its dE/dP 7 meV per GPa, though a soft crystal's error per GPa can be many times that."}, "notes": ["The slopes leave out spin–orbit coupling, which can change them.", "The remaining notes are on the crystal's structure and ground state.", "The gap of a halide in r²SCAN is typically 25 to 35% too narrow, by our tests."], "caution": "Some of these results are doubtful; see the notes after them.", "structure": {"cell": {"a": 5.852, "c": 4.541}, "sites": [["Ba", "1a", 0, 0, 0], ["Zn", "1b", "1/3", "2/3", 0.3567], ["Sn", "1c", "2/3", "1/3", 0.4383], ["F", "3d", 0.1032, 0.7852, 0.5371], ["F", "3d", 0.4678, 0.0173, 0.1078]], "relaxed_in": "r²SCAN", "starting_structure": "a calculated one from the Alexandria database"}, "values": {"gap_slope_with_pressure_meV_per_GPa": -9.7, "gap_slope_with_log_volume_eV": 0.46, "least_direct_gap_slope_with_log_volume_eV": -0.37, "hydrostatic_bulk_modulus_GPa": 47.5}, "ground_state": {"method": "r²SCAN", "program": "dft", "energy_above_hull_meV_per_atom": 49, "band_gap_eV": 4.65, "band_gap_with_spin_orbit_eV": 4.61, "magnetic_order": "none"}, "notes_on_the_results": {"notes": ["With 2% less and more volume (steps of 0.02 in ln V), and the shape and atoms relaxed, the pressure changes by +1.02 and −0.88 GPa, which is a bulk modulus of 47.5 GPa. Each 1% of volume changes a by 0.21% and c by 0.57%.", "The r²SCAN gap changes by −10 meV when squeezed and by +8 meV when stretched, so dE/d ln V is 0.46 eV and dE/dP is −9.7 meV per GPa.", "The least direct gap changes by +7 meV when squeezed and by −8 meV when stretched, so its dE/d ln V is −0.37 eV and its dE/dP is 7.7 meV per GPa.", "A slope of under 1 eV in the volume is within the method's error, so even its sign is unsure."]}, "run_times": {"this_property": ["r²SCAN relaxation in a fixed cell, 7 runs (9 atoms, 324 k-points): from 6 s (2 steps) to 15 s (6 steps) on 16 vCPUs (AMD EPYC), summing to 81 s.", "r²SCAN single point with band energies, 3 runs (9 atoms, 80 k-points, bands at 61 k-points): 11 to 14 s each on 4 vCPUs (AMD EPYC), summing to 38 s.", "Together these used 24 vCPU-minutes."]}}